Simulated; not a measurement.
{"formula": "CoRh2Al8", "space_group": "Immm", "property": "plasma frequency and Fermi velocity", "method": {"name": "r²SCAN", "program": "The DFT code and BoltzTraP2 26.3.1", "known_error": "In our tests on 28 metals, its plasma frequencies missed the measured ones by 13% in the median and were mostly too high, most of all in the magnets Fe and FeSn, at 1.7 and 2.6 times the measured."}, "notes": ["BoltzTraP2 interpolated the bands from 1513 irreducible k-points. The sums over the Fermi surface are at 300 K, without spin–orbit coupling. The plasma frequency is Drude's, unscreened. All electrons are taken to have one mean free path λ, which isn't calculated. Correlations that make electrons heavier are left out.", "The remaining notes are on the crystal's structure and ground state.", "r²SCAN puts the magnetic metals Cr, Fe and Co too low in energy beside many of their compounds, so one that has been made can seem unstable, most of all where that element is among its competing phases."], "structure": {"cell": {"a": 3.947, "b": 7.107, "c": 11.318}, "sites": [["Co", "2a", 0, 0, 0], ["Rh", "4i", 0, 0, 0.3088], ["Al", "4h", 0, 0.1934, 0.5], ["Al", "4j", 0.5, 0, 0.1422], ["Al", "8l", 0, 0.2732, 0.1588]], "relaxed_in": "r²SCAN", "starting_structure": "a calculated one from the Alexandria database"}, "values": {"plasma_frequency_eV": 3.65, "rms_fermi_velocity_1e5_m_per_s": 5.34, "resistivity_times_mean_free_path_1e-16_ohm_m2": 21.8, "lowest_plasma_frequency_eV": 3.16, "highest_plasma_frequency_eV": 4.27, "resistivity_times_mean_free_path_along_best_axis_1e-16_ohm_m2": 17.2, "resistivity_times_mean_free_path_along_worst_axis_1e-16_ohm_m2": 25.7}, "ground_state": {"method": "r²SCAN", "program": "dft", "energy_above_hull_meV_per_atom": 103, "magnetic_order": "none"}, "notes_on_the_results": {"notes": ["The plasma frequency is 4.27 eV along a, 3.43 along c and 3.16 along b, with a root mean square of 3.65. On their own k-mesh, these sums have 0.26 states per eV and atom at the Fermi level.", "The resistivity times λ is 17.2 × 10⁻¹⁶ Ω m² along a, 24.4 along c and 25.7 along b, with a harmonic mean of 21.8."]}, "run_times": {"this_property": ["r²SCAN single point with band energies, 7 runs (11 atoms, 300 k-points): from 6 s (bands at 93 k-points) to 24 s (bands at 320 k-points) on 16 vCPUs, summing to 93 s.", "BoltzTraP2, band interpolation and Boltzmann transport, 4 runs (11 atoms, 5 bands): from 4 s (93 irreducible k-points) to 18 s (1,513 irreducible k-points) on 4 vCPUs (AMD EPYC), summing to 33 s.", "Together these used 27 vCPU-minutes."]}}